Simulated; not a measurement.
{"formula": "NaAgNpBr6", "space_group": "P-31c", "property": "Bader charges", "method": {"name": "r²SCAN+U (U = 1 eV on Np), with Bader's analysis of the density", "program": "our DFT code", "known_error": "In our tests on over 100 crystals, our DFT code's and VASP's mean charges of an element differed by 0.01 e in the median, and by about 0.3 e at most, in perchlorates, where our DFT code's match a calculation with all the electrons."}, "notes": ["A Bader charge is not an oxidation state: in a salt it's usually smaller, and in an alloy it also counts how the atoms share the space.", "Our own script averages the atoms' charges, and gives any maximum of the density on a bond between two like atoms of a non-metal or metalloid to those atoms.", "The values leave out spin–orbit coupling.", "The remaining notes are on the crystal's structure and ground state.", "The ground state's moments on neptunium are the spins alone, without the orbital moments that spin–orbit coupling brings. The real moments on neptunium, and their order, may be quite different, or they may vanish.", "r²SCAN+U can choose the wrong magnetic order, or give one to a crystal that really has none."], "caution": "The crystal's structure or ground state is in some doubt; see the notes after the results.", "structure": {"cell": {"a": 7.162, "c": 12.712}, "sites": [["Na", "2c", "1/3", "2/3", 0.25], ["Ag", "2b", 0, 0, 0], ["Np", "2d", "2/3", "1/3", 0.25], ["Br", "12i", 0.018, 0.347, 0.6242]], "relaxed_in": "r²SCAN+U (U = 1 eV on Np)", "starting_structure": "a calculated one from the Alexandria database"}, "values": {"mean_charges_e": {"Na": 0.88, "Ag": 0.6, "Np": 2.17, "Br": -0.61}, "mean_basin_volumes_Å3": {"Na": 9.5, "Ag": 20.9, "Np": 19.7, "Br": 38.4}}, "ground_state": {"method": "r²SCAN+U", "program": "our DFT code", "energy_above_hull_meV_per_atom": 2, "magnetic_order": "antiferromagnetic", "kind_of_order_is_decided_in_this_method": false}, "notes_on_the_results": {"notes": ["The remaining notes are on the crystal's structure and ground state.", "The magnetic order is undecided, since the lowest states are too close to rank with confidence. The spins lie 7.2 Å or more apart and hardly couple, so they would be paramagnetic at all but the lowest temperatures.", "The gap depends on the order: in r²SCAN+U and on the same k-points, another state, with a net moment of 3.0 μB per formula unit, has a gap that is 0.09 eV narrower."]}, "run_times": {"this_property": ["Our DFT code, r²SCAN+U single point with Bader charges (18 atoms, 75 k-points, spin-polarised): 78 s on 16 vCPUs (Intel Xeon)."]}}